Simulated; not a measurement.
{"formula": "Y4NiSe3", "space_group": "Cmmm", "property": "magnetic moments under pressure", "method": {"name": "r²SCAN, from cells of slightly less and more volume with the shape and atoms relaxed, at 0 K", "program": "dft", "known_error": "In our tests of r²SCAN on three strongly magnetic metals, the net moment's fall with pressure was within 12% of the measured one in two of them, but three times too small in YFe₂, and in 29 crystals whose d ln m/d ln V was 1 or more, another meta-GGA found no magnetic order in half, and typically differed by a factor of two in the rest."}, "caution": "The crystal's structure or ground state is in some doubt; see the notes after the results.", "values": {"log_moment_slope_with_log_volume": 2.56, "hydrostatic_bulk_modulus_GPa": 71.2}, "structure": {"cell": {"a": 8.337, "b": 11.545, "c": 3.959}, "sites": [["Y", "4g", 0.2724, 0, 0], ["Y", "4j", 0, 0.2635, 0.5], ["Ni", "2c", 0.5, 0, 0.5], ["Se", "2d", 0, 0, 0.5], ["Se", "4e", 0.25, 0.25, 0]], "relaxed_in": "r²SCAN", "starting_structure": "a calculated one from the Alexandria database"}, "ground_state": {"method": "r²SCAN", "program": "dft", "energy_above_hull_meV_per_atom": 45, "magnetic_order": "antiferromagnetic", "kind_of_order_is_decided_in_this_method": false}, "notes_on_the_results": {"notes": ["With 2% less and more volume (steps of 0.02 in ln V), and the shape and atoms relaxed, in the same magnetic order, the pressure changes by +1.49 and −1.35 GPa, which is a bulk modulus of 71.2 GPa. Each 1% of volume changes a by 0.31%, b by 0.35% and c by 0.34%.", "The integral of the spin density's size, which is 0.17 μB per atom, changes by −5.06% when squeezed and by +5.20% when stretched, so d ln m/d ln V is 2.56.", "The remaining notes are on the crystal's structure and ground state.", "The magnetic order is undecided, since the lowest states are too close to rank with confidence. Only some starts reach its moments, and DFT often gives such a metal moments that the real one lacks, so this one's may not be real."]}, "run_times": {"this_property": ["r²SCAN relaxation in a fixed cell, 8 runs (16 atoms, 216 k-points, spin-polarised, 3 steps): 26 to 78 s each on 16 vCPUs, summing to 7.5 min."]}}